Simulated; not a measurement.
{"formula": "KTl3F6", "space_group": "P2_1/c", "property": "band gap", "method": {"name": "HSE06, without phonons or spin–orbit coupling, but for the values that name the coupling", "program": "dft"}, "notes": ["The change that spin–orbit coupling makes to the gap is from HSE06 made self-consistent with it."], "values": {"band_gap_eV": 4.3, "gap_type": "direct", "valence_top_at": "Γ", "conduction_bottom_at": "Γ", "least_direct_gap_eV": 4.3, "band_gap_with_spin_orbit_eV": 4.26, "least_direct_gap_with_spin_orbit_eV": 4.26}, "structure": {"cell": {"a": 6.236, "b": 6.782, "c": 11.067, "beta": 123.9}, "sites": [["K", "2a", 0, 0, 0], ["Tl", "2d", 0.5, 0, 0.5], ["Tl", "4e", 0.2255, 0.0467, 0.7362], ["F", "4e", 0.1811, 0.1653, 0.4805], ["F", "4e", 0.2505, 0.7442, 0.4349], ["F", "4e", 0.3605, 0.0576, 0.2735]], "relaxed_in": "r²SCAN", "starting_structure": "a calculated one from the Alexandria database"}, "ground_state": {"method": "r²SCAN", "program": "dft", "energy_above_hull_meV_per_atom": 7, "band_gap_eV": 3.47, "band_gap_with_spin_orbit_eV": 3.44, "magnetic_order": "none"}, "notes_on_the_results": {"on_the_method": {"known_error": "In our tests on ten ionic halides to which it gave 4 to 6 eV, HSE06 was 1.1 to 2.6 eV narrower than the measured band gap."}}, "run_times": {"this_property": ["HSE06 single point with band energies (20 atoms, 18 k-points, bands at 8 k-points): 32 s on 16 vCPUs (Intel Xeon).", "HSE06 single point (20 atoms, 12 k-points): 14 s on 16 vCPUs (Intel Xeon).", "HSE06+SOC single point (20 atoms, 12 k-points): 2.4 min on 16 vCPUs (Intel Xeon).", "Together these used 50 vCPU-minutes."]}}